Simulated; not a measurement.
{"formula": "Rb3Au2TlBi2", "space_group": "Pm", "property": "band gap", "method": {"name": "HSE06, without phonons or spin–orbit coupling, but for the values that name the coupling", "program": "dft", "known_error": "In our tests on 27 semiconductors to which it gave under 1 eV, HSE06 missed the measured gap by 0.2 eV on average."}, "notes": ["The change that spin–orbit coupling makes to the gap is from HSE06 made self-consistent with it.", "The gap with the coupling is the one to compare with measurement.", "In our tests on 16 gaps under 4 eV, HSE06 with the coupling was 0.2 eV narrower than measured on average, and it can be 1 eV narrower in an ionic crystal.", "Coordinates of k are in the reciprocal axes of the conventional cell."], "caution": "Some of these results are doubtful; see the notes after them.", "structure": {"cell": {"a": 6.315, "b": 6.992, "c": 6.977, "beta": 111.71}, "sites": [["Rb", "1a", 0, 0, 0], ["Rb", "1a", 0.3659, 0, 0.6941], ["Rb", "1b", 0.0105, 0.5, 0.2612], ["Au", "2c", 0.4911, 0.2772, 0.1637], ["Tl", "1b", 0.653, 0.5, 0.582], ["Bi", "1a", 0.7528, 0, 0.4173], ["Bi", "1b", 0.2391, 0.5, 0.8298]], "relaxed_in": "r²SCAN+rVV10", "starting_structure": "a calculated one from the Open Quantum Materials Database"}, "values": {"band_gap_eV": 0.19, "gap_type": "indirect", "valence_top_at": "zone-boundary point k = (0.5, 0.5, −0.5)", "conduction_bottom_at": "Γ", "least_direct_gap_eV": 1.07, "least_direct_gap_at": "Γ", "band_gap_with_spin_orbit_eV": 0.1, "least_direct_gap_with_spin_orbit_eV": 0.84}, "ground_state": {"method": "r²SCAN+rVV10", "program": "dft", "energy_above_hull_meV_per_atom": 34, "band_gap_eV": 0.12, "band_gap_with_spin_orbit_eV": 0.0, "magnetic_order": "none"}, "notes_on_the_results": {"notes": ["In so narrow a gap the coupling may have inverted the bands, which this calculation doesn't check."]}, "run_times": {"this_property": ["HSE06 single point with band energies, 3 runs (8 atoms): from 30 s (20 k-points, bands at 7 k-points) to 43 s (48 k-points, bands at 6 k-points) on 16 vCPUs (Intel Xeon), summing to 1.8 min.", "HSE06+SOC single point with band energies, 4 runs (8 atoms, 36 k-points): from 63 s (bands at 1 k-point) to 1.8 min (bands at 10 k-points) on 32 vCPUs (AMD EPYC), summing to 6.0 min.", "Together these used 3.7 vCPU-hours."]}}